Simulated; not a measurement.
{"series": "Capture at the (-1/-2) level of Cu_Ga in zinc-blende GaAs, alone and with a neighbouring defect", "what_changes": "the neighbour", "about": "These values are gathered from the members' own records, and the series may have further members that aren't given here. A pair of members is compared in the methods that have both. The methods disagree on it if two put it in opposite orders, each by more than any stated margin, and it's otherwise too close to tell if one is within that margin. Signs are counted likewise. A percentage is null where the mean size is within the margin. Agreement between methods doesn't show that they're right.", "quantities": [{"quantity": "the level above the valence band, in eV", "methods_and_checks": ["DFT, in supercells of 120 to 224 sites, with the screened hybrid HSE06, r²SCAN with 1/ε∞ of exact exchange (DD-r²SCAN), the middle-range hybrid HISS and plain r²SCAN. Each has its own band edges and its own curves, along the line between the two charges' minima. A small v is a vacancy. HSE06's levels passed their lab check, missing 55 measured ones, mostly in Si, Ge and GaN, by 0.13 eV on average (10% of the gap), while HISS's and r²SCAN's failed it. HSE06's differences within a host missed by 0.14 eV, nearly their own mean size, its only three in oxides were about 0.4 eV too shallow, and no gate oxide or silicon nitride was checked."], "members": [{"member": "Cu_Ga", "DD-r²SCAN": 0.58, "HISS": 0.59}, {"member": "Be_Ga–Cu_Ga", "note": "Its own record has further notes.", "r²SCAN": 0.35}, {"member": "B_Ga–Cu_Ga", "HSE06": 0.59, "r²SCAN": 0.49}, {"member": "C_As–Cu_Ga", "note": "Its own record has further notes."}, {"member": "Cu_Ga–N_As", "HSE06": 0.49, "DD-r²SCAN": 0.56, "HISS": 0.56}, {"member": "Cu_Ga–Mg_Ga", "note": "Its own record has further notes.", "DD-r²SCAN": 0.43, "r²SCAN": 0.34}, {"member": "Cu_Ga–Si_As", "note": "Its own record has further notes.", "HSE06": 0.75, "DD-r²SCAN": 0.75, "HISS": 0.84, "r²SCAN": 0.61}, {"member": "Cu_Ga–Zn_Ga", "note": "Its own record has further notes."}, {"member": "Cu_Ga–Ga_As"}]}, {"quantity": "the mean of the two charges' relaxation energies, in eV", "methods_and_checks": ["DFT, in supercells of 120 to 224 sites, with the screened hybrid HSE06, r²SCAN with 1/ε∞ of exact exchange (DD-r²SCAN), the middle-range hybrid HISS and plain r²SCAN. Each has its own band edges and its own curves, along the line between the two charges' minima. A small v is a vacancy. These missed their lab check: 20 in HSE06, mostly in GaN, were too large by 0.17 eV on average (53% of their mean), as an offset and not a factor, though changes within a host were good to 28%."], "members": [{"member": "Cu_Ga"}, {"member": "Be_Ga–Cu_Ga", "note": "Its own record has further notes."}, {"member": "B_Ga–Cu_Ga"}, {"member": "C_As–Cu_Ga", "note": "Its own record has further notes."}, {"member": "Cu_Ga–N_As"}, {"member": "Cu_Ga–Mg_Ga", "note": "Its own record has further notes."}, {"member": "Cu_Ga–Si_As", "note": "Its own record has further notes."}, {"member": "Cu_Ga–Zn_Ga", "note": "Its own record has further notes."}, {"member": "Cu_Ga–Ga_As"}]}, {"quantity": "the classical barrier to capturing an electron, in eV, where the level is in the gap and the curves give one under 2.5", "methods_and_checks": ["DFT, in supercells of 120 to 224 sites, with the screened hybrid HSE06, r²SCAN with 1/ε∞ of exact exchange (DD-r²SCAN), the middle-range hybrid HISS and plain r²SCAN. Each has its own band edges and its own curves, along the line between the two charges' minima. A small v is a vacancy. These missed their lab check: half of 16 in HSE06 were 0.12 to 2.3 eV where the measured activation energy is under 0.09, so a high one doesn't show that the real capture is slow."], "members": [{"member": "Cu_Ga"}, {"member": "Be_Ga–Cu_Ga", "note": "Its own record has further notes. HSE06's, DD-r²SCAN's and r²SCAN's rest on an extended curve."}, {"member": "B_Ga–Cu_Ga"}, {"member": "C_As–Cu_Ga", "note": "Its own record has further notes. HSE06's is not found, as the level stops moving. DD-r²SCAN's and r²SCAN's rest on an extended curve."}, {"member": "Cu_Ga–N_As"}, {"member": "Cu_Ga–Mg_Ga", "note": "Its own record has further notes. HSE06's, DD-r²SCAN's and r²SCAN's rest on an extended curve."}, {"member": "Cu_Ga–Si_As", "note": "Its own record has further notes."}, {"member": "Cu_Ga–Zn_Ga", "note": "Its own record has further notes. HSE06's, DD-r²SCAN's and r²SCAN's rest on an extended curve."}, {"member": "Cu_Ga–Ga_As"}]}, {"quantity": "the classical barrier to capturing a hole, in eV, where the level is in the gap and the curves give one under 2.5", "methods_and_checks": ["DFT, in supercells of 120 to 224 sites, with the screened hybrid HSE06, r²SCAN with 1/ε∞ of exact exchange (DD-r²SCAN), the middle-range hybrid HISS and plain r²SCAN. Each has its own band edges and its own curves, along the line between the two charges' minima. A small v is a vacancy. These missed their lab check: half of 16 in HSE06 were 0.12 to 2.3 eV where the measured activation energy is under 0.09, so a high one doesn't show that the real capture is slow."], "members": [{"member": "Cu_Ga", "note": "HSE06's, DD-r²SCAN's, HISS's and r²SCAN's rest on an extended curve."}, {"member": "Be_Ga–Cu_Ga", "note": "Its own record has further notes. HSE06's, DD-r²SCAN's, HISS's and r²SCAN's rest on an extended curve."}, {"member": "B_Ga–Cu_Ga", "note": "HSE06's, DD-r²SCAN's, HISS's and r²SCAN's rest on an extended curve."}, {"member": "C_As–Cu_Ga", "note": "Its own record has further notes. HSE06's is 0.2 to 0.4, by where the extension begins. DD-r²SCAN's and r²SCAN's rest on an extended curve."}, {"member": "Cu_Ga–N_As", "note": "HSE06's, DD-r²SCAN's, HISS's and r²SCAN's rest on an extended curve."}, {"member": "Cu_Ga–Mg_Ga", "note": "Its own record has further notes. HSE06's, DD-r²SCAN's, HISS's and r²SCAN's rest on an extended curve."}, {"member": "Cu_Ga–Si_As", "note": "Its own record has further notes. HSE06's, DD-r²SCAN's, HISS's and r²SCAN's rest on an extended curve."}, {"member": "Cu_Ga–Zn_Ga", "note": "Its own record has further notes. HSE06's, DD-r²SCAN's, HISS's and r²SCAN's rest on an extended curve."}, {"member": "Cu_Ga–Ga_As", "note": "HSE06's, DD-r²SCAN's, HISS's and r²SCAN's rest on an extended curve."}]}]}